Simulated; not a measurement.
{"formula": "Li3CrPu2S6", "space_group": "C2/m", "property": "electric field gradients and quadrupole couplings", "method": {"name": "r²SCAN", "program": "dft", "known_error": "In our tests on 74 crystals, none a known magnet or with a U, 83 quadrupole couplings lay typically 10% from the measured ones, but small ones can be far off, and in four salts with nearly degenerate d orbitals Fe's Mössbauer splittings were mostly 1.6 to 3 times too large."}, "notes": ["The gradients are for atoms at rest. Vzz is the tensor's principal value of largest size. A coupling is the size of eQVzz/h, for the isotope's tabulated quadrupole moment Q (Stone, IAEA, INDC(NDS)-0833, 2021). A site's number counts its element's sites in the structure's order.", "Spin–orbit coupling is left out, which can move the gradients at and beside Pu. In our tests it moved some heavy elements' by next to nothing, and Bi's in Bi₂Se₃ by over half.", "The gradients are those of the magnetic state, whose order, uneven filling of the orbitals or slight distortion can give a site a gradient or an asymmetry that the structure's symmetry forbids. Where it makes a site's atoms differ, the largest is given. An NQR line leaves out the hyperfine field of that order, which would split it.", "The remaining notes are on the crystal's structure and ground state.", "A partly filled 5f shell has several states in r²SCAN, and a calculation can end in one that is up to 0.1 eV per atom above the lowest, with another gap and another ranking of the magnetic orders.", "r²SCAN puts the filled 5f levels of plutonium too high and the empty ones too low, so the real gap may be much wider than r²SCAN's.", "r²SCAN can choose the wrong magnetic order, or give one to a crystal that really has none."], "caution": "The crystal's structure or ground state is in some doubt; see the notes after the results.", "values": {"sites": {"Li1": {"Vzz_1e21_V_per_m2": 0.111, "asymmetry": 0.28, "Vzz_axis": "towards a neighbouring S", "isotope": "7Li", "quadrupole_coupling_size_MHz": 0.107, "highest_NQR_line_MHz": 0.054}, "Li2": {"Vzz_1e21_V_per_m2": -0.07, "asymmetry": 0.52, "Vzz_axis": "towards a neighbouring S", "isotope": "7Li", "quadrupole_coupling_size_MHz": 0.067, "highest_NQR_line_MHz": 0.035}, "Cr": {"Vzz_1e21_V_per_m2": 0.58, "asymmetry": 0.66, "isotope": "53Cr", "quadrupole_coupling_size_MHz": 2.12, "highest_NQR_line_MHz": 1.13}, "Pu": {"Vzz_1e21_V_per_m2": null}, "S1": {"Vzz_1e21_V_per_m2": 4.89, "asymmetry": 0.07, "isotope": "33S", "quadrupole_coupling_size_MHz": 8.2, "highest_NQR_line_MHz": 4.1}, "S2": {"Vzz_1e21_V_per_m2": 5.56, "asymmetry": 0.23, "isotope": "33S", "quadrupole_coupling_size_MHz": 9.33, "highest_NQR_line_MHz": 4.71}}}, "structure": {"cell": {"a": 6.721, "b": 11.607, "c": 6.462, "beta": 109.39}, "sites": [["Li", "2a", 0, 0, 0], ["Li", "4g", 0, 0.3568, 0], ["Cr", "2d", 0, 0.5, 0.5], ["Pu", "4h", 0, 0.1697, 0.5], ["S", "4i", 0.2722, 0, 0.7324], ["S", "8j", 0.229, 0.3501, 0.7457]], "relaxed_in": "r²SCAN", "starting_structure": "a calculated one from the Alexandria database"}, "ground_state": {"method": "r²SCAN", "program": "dft", "energy_above_hull_meV_per_atom": 54, "magnetic_order": "antiferromagnetic", "kind_of_order_is_decided_in_this_method": false}, "notes_on_the_results": {"notes": ["In 10²¹ V/m², Vzz comes out as +18.2 (asymmetry 0.04) at Pu. That isn't given as a value, since the f shell may be partly filled, and this calculation can't be relied on for which of its orbitals are filled.", "The remaining notes are on the crystal's structure and ground state.", "The ground state's moments on plutonium are the spins alone, without the orbital moments that spin–orbit coupling brings. The real moments on plutonium, and their order, may be quite different, or they may vanish.", "The magnetic order is undecided, since the states that were compared may fill their orbitals differently.", "In rougher runs, whose k-points may differ, another magnetic order lies only 0.8 meV per Cr or Pu atom above the one that is given, and has a gap in r²SCAN that is about 0.3 eV wider.", "An earlier run with moments ended about 23 meV per atom below the ground state that is given, in a state of the electrons that the final runs didn't find again. So the crystal's energy is probably too high by about that, and the differences between its magnetic orders are in doubt."]}, "run_times": {"this_property": ["r²SCAN single point with electric field gradients (24 atoms, 96 k-points, spin-polarised): 49 s on 16 vCPUs (AMD EPYC)."]}}